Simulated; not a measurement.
{"formula": "Hf4Fe3Pd", "space_group": "Pmmm", "property": "orbital make-up of the electronic states", "method": {"name": "r²SCAN, with Löwdin's projections of the states", "program": "our DFT code", "known_error": "In our tests on 61 crystals, our DFT code and VASP agreed within 0.05 eV on a centre and 1 point on a share nine times in ten, but another choice of orbitals often changes a share by 10 to 60% of itself, and typically moves a centre by 0.1 eV, or by 0.3 for an early metal's d and 0.7 for a metal's p."}, "notes": ["Our DFT code projects the states on free atoms' orbitals, made orthogonal by Löwdin's method, and our own script averages over energy, so counts and shares are approximate.", "A shell's centre is the mean energy of the middle 80% of its filled states, over all its element's atoms, and its marks are the means around their 10% and 90% points. Its count includes its share of the bonds, so a formally empty shell has one too.", "Energies are from the Fermi level, and states are counted down to −12 eV, or −17 for Hf 5d. A shell may have gaps between its marks, so its centre is a mean and needn't be a level. Weight in a distant band can pull a mark far out, and the centre too.", "Densities of states are of both spins, and are converged to about 5%, except beside narrow peaks and in dips. Those at the Fermi level are averaged over about 0.1 eV, so beside a steep edge they take in its tail.", "The rest of the states lies in shells that aren't named, such as most elements' outer s, or in no orbital, as between the atoms. Most metals' empty p shells aren't projected on, so their neighbours' counts and shares take in part of that weight.", "These states are calculated without spin–orbit coupling, which would split Hf 5d.", "The remaining notes are on the crystal's structure and ground state.", "r²SCAN puts the magnetic metals Cr, Fe and Co too low in energy beside many of their compounds, so one that has been made can seem unstable, most of all where that element is among its competing phases.", "r²SCAN can give a metal moments that are too large, or that the real one lacks, and can choose the wrong order."], "structure": {"cell": {"a": 3.201, "b": 4.558, "c": 8.972}, "sites": [["Hf", "1a", 0, 0, 0], ["Hf", "1c", 0, 0, 0.5], ["Hf", "2r", 0, 0.5, 0.2365], ["Fe", "1f", 0.5, 0.5, 0], ["Fe", "2s", 0.5, 0, 0.2524], ["Pd", "1h", 0.5, 0.5, 0.5]], "relaxed_in": "r²SCAN", "starting_structure": "a calculated one from the Alexandria database"}, "values": {"filled_shells": {"Hf 5d": {"electrons_per_atom": 3.1, "centre_eV": -2.36, "lower_mark_eV": -4.6, "upper_mark_eV": -0.6}, "Fe 3d": {"electrons_per_atom": 6.9, "centre_eV": -1.6, "lower_mark_eV": -3.0, "upper_mark_eV": -0.5}, "Pd 4d": {"electrons_per_atom": 9.1, "centre_eV": -4.32, "lower_mark_eV": -5.2, "upper_mark_eV": -2.6}}, "states_at_the_fermi_level_per_eV_per_atom": 0.54, "mean_states_per_eV_per_atom_in_ranges_from_the_fermi_level": {"−1.5 to 0 eV": 1.27, "−0.3 to 0 eV": 0.7, "0 to 0.3 eV": 0.49, "0 to 1.5 eV": 0.69}, "shares_at_the_fermi_level_percent": {"Fe 3d": 39, "Hf 5d": 37, "Pd 4d": 4, "the rest": 21}, "states_at_the_fermi_level_per_eV_per_atom_of_its_element": {"Hf 5d": 0.39, "Fe 3d": 0.55, "Pd 4d": 0.18}}, "ground_state": {"method": "r²SCAN", "program": "our DFT code", "energy_above_hull_meV_per_atom": 88, "magnetic_order": "ferromagnetic"}, "notes_on_the_results": {"notes": ["Within 1.5 eV of the Fermi level the density of states, per eV and atom and averaged over about 0.1 eV, is highest (2.08) at the lower end of that range. Within 1.5 eV of the Fermi level it is lowest (0.48) at +0.15 eV."]}, "run_times": {"this_property": ["Our DFT code, r²SCAN single point with density of states (8 atoms, 352 k-points, 2,400-point k-mesh for the density of states, spin-polarised): 2.5 min on 16 vCPUs (Intel Xeon)."]}}